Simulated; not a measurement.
{"formula": "Rb2Na3IO6", "space_group": "C2/m", "property": "relaxed structure and formation energy", "method": {"name": "r²SCAN", "program": "dft", "known_error": "On oxides and halides in our tests, it missed measured formation enthalpies by 0.07 eV per atom and volumes by 1% on average. Its competing phases and elements may have used any of our builds. Put on one zero, their energies agreed within 0.13 meV per atom in nine of ten, but about one magnetic run in fifty ended in another state."}, "notes": ["A learned potential took the relaxation's first steps, and DFT finished it. No distortion of lower symmetry was looked for, except any that an order of spins or orbitals brings, so the crystal may be unstable against one.", "The values with spin–orbit coupling rest on a further run, with no atom moved. All the others leave it out.", "The hull is built from a list of measured and predicted phases of these elements, in the same method. Most of those were relaxed by a learned potential and then loosely by DFT, which in a few left the potential's cell as it was.", "A label such as Na1 counts that element's sites, in the structure's order.", "The formation energy is relative to bcc Rb, bcc Na, solid I₂ and O₂ molecules.", "Our list of phases has no other structure of this formula, so none was compared.", "The gap in r²SCAN is typically 20 to 30% too narrow, by our tests."], "values": {"formation_energy_eV_per_atom": -1.373, "energy_above_hull_meV_per_atom": 22, "cohesive_energy_eV_per_atom": 3.29, "band_gap_eV": 2.86, "gap_is_direct": false, "least_direct_gap_eV": 3.01, "density_g_per_cm3": 4.25, "volume_Å3_per_atom": 15.06, "magnetic_order": "none", "formation_energy_with_spin_orbit_eV_per_atom": -1.366, "band_gap_with_spin_orbit_eV": 2.87, "least_direct_gap_with_spin_orbit_eV": 3.02, "dimensions_of_bonding": 3, "is_polar": false, "nearest_neighbours_Å": {"I–O": 1.88, "Na–O": 2.36, "Rb–O": 2.71}, "neighbours": {"Rb": "6 O (2 at 2.71, 2 at 2.78 and 2 at 2.89 Å)", "Na1": "4 O at 2.36 Å [NaO₄, flat, with angles of 70, 110 and 180°]", "Na2": "6 O (2 at 2.38, 2 at 2.53 and 2 at 2.54 Å)", "I": "6 O (2 at 1.88 and 4 at 1.92 Å) [IO₆ octahedron]", "O1": "1 I at 1.88 Å, 2 Na at 2.38 Å and 2 Rb at 2.71 Å", "O2": "1 I at 1.92 Å, 3 Na (1 at 2.36, 1 at 2.53 and 1 at 2.54 Å) and 2 Rb at 2.78 and 2.89 Å"}, "shortest_distances_of_other_pairs_Å": {"Rb–Na": 3.29, "Rb–Rb": 3.31, "Na–Na": 3.43}, "lowest_mixture_of_other_formulas": [{"formula": "Na5IO6", "space_group": "C2/m", "share_of_atoms": 0.6, "formation_energy_eV_per_atom": -1.462, "structure_is_from": "the Materials Project"}, {"formula": "Rb5IO6", "space_group": "C2/m", "share_of_atoms": 0.4, "formation_energy_eV_per_atom": -1.295, "structure_is_by_analogy": true}], "energy_above_that_mixture_meV_per_atom": 22}, "structure": {"cell": {"a": 5.898, "b": 10.396, "c": 6.608, "beta": 116.86}, "sites": [["Rb", "4g", 0, 0.3219, 0], ["Na", "2a", 0, 0, 0], ["Na", "4h", 0, 0.1654, 0.5], ["I", "2d", 0, 0.5, 0.5], ["O", "4i", 0.3087, 0, 0.664], ["O", "8j", 0.2209, 0.3701, 0.6966]], "relaxed_in": "r²SCAN", "before_relaxation": {"source": "a calculated one, made by putting other elements into a structure from the Materials Project or the Crystallography Open Database and relaxing it with the learned potential PET-OMat", "space_group": "C2/m", "cell": {"a": 6.057, "b": 10.532, "c": 6.652, "beta": 116.74}, "sites": [["Rb", "4g", 0, 0.3222, 0], ["Na", "2a", 0, 0, 0], ["Na", "4h", 0, 0.1648, 0.5], ["I", "2d", 0, 0.5, 0.5], ["O", "4i", 0.3091, 0, 0.6639], ["O", "8j", 0.2177, 0.37, 0.6983]]}}, "notes_on_the_results": {"notes": ["Through its 4 O, Na1 shares edges with 2 I, and corners with 8 Na (Na–O–Na 99 to 157°). Through its 6 O, Na2 shares edges with 3 Na and 3 I, and corners with 4 Na (Na–O–Na 99 to 157°). Through its 6 O, I shares edges with 8 Na. That count leaves out Rb.", "No moments survive from a start with parallel spins.", "The band gap is indirect, from the zone-boundary point k = (0.5, 0.5, −0.5) to Γ. The least direct gap lies at Γ. Here k is in the reciprocal axes of the conventional cell."]}, "run_times": {"relaxation_and_ground_state": ["r²SCAN single point, 3 runs (12 atoms): from 6 s (36 k-points) to 19 s (240 k-points) on 4 vCPUs (Intel Xeon), summing to 42 s.", "r²SCAN relaxation (12 atoms, 4×4×4 k-mesh, 4 steps): 6 s on 16 vCPUs (AMD EPYC).", "r²SCAN single point with band energies (12 atoms, 4×4×4 k-mesh, bands at 137 k-points): 13 s on 16 vCPUs (Intel Xeon).", "r²SCAN single point with band energies, 2 runs (12 atoms, 4×4×4 k-mesh): 8 s (bands at 30 k-points) and 20 s (bands at 17 k-points) on 4 vCPUs (Intel Xeon).", "r²SCAN+SOC single point with band energies (12 atoms, 36 k-points, bands at 12 k-points): 14 s on 16 vCPUs (Intel Xeon).", "Together these used 13 vCPU-minutes."]}}